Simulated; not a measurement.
{"formula": "U3Si", "space_group": "I4/mcm", "property": "relaxed structure and ground state", "method": {"name": "r²SCAN", "program": "VASP 6.6.1", "in_general": "The crystal is relaxed with density functional theory in VASP, a plane-wave PAW code, using r²SCAN, a meta-GGA functional, with spin. DFT starts from a learned potential's guess (PET-MAD or PET-OMat) where that lies near the starting structure, and from the starting structure too where the guess goes far. A few collinear magnetic orders are tried wherever a moment survives, and the relaxation keeps the starting symmetry unless such an order lowers it. All this is at 0 K, for perfectly ordered crystals, without zero-point energy, spin–orbit coupling, a Hubbard U or long-range dispersion forces. VASP gives the energies, forces and stresses, and our own optimiser moves the atoms and the cell, with the stress corrected for the finite cutoff.", "caveats": ["The moments on uranium are the spins alone, without the orbital moment, which opposes the spin and is usually as large or larger. The real moments on uranium, and their order, may be quite different, and in many such metals they vanish.", "Spin–orbit coupling, which is left out, splits the 5f bands of uranium, and DFT can miss strong correlation in them, so the real states at the Fermi level may be quite different.", "In our tests, r²SCAN's volumes for metals with moments on uranium ran from 4% too small to 7% too large."]}, "notes": ["A partly filled 5f shell has several states in r²SCAN, and a calculation can end in one that is up to 0.1 eV per atom above the lowest, with another gap and another ranking of the magnetic orders. In our tests, r²SCAN's volumes for metals with moments on uranium ran from 4% too small to 7% too large.", "The moments on uranium are the spins alone, without the orbital moment, which opposes the spin and is usually as large or larger. The real moments on uranium, and their order, may be quite different, and in many such metals they vanish.", "Uranium has no stable isotope, so this crystal is radioactive."], "structure": {"cell": {"a": 5.979, "c": 8.536}, "sites": [["U", "4b", 0, 0.5, 0.25], ["U", "8h", 0.2203, 0.7203, 0], ["Si", "4a", 0, 0, 0.25]], "relaxed_in": "r²SCAN", "starting_structure": "a measured one from the Crystallography Open Database", "before_relaxation": {"space_group": "I4/mcm", "cell": {"a": 6.033, "c": 8.69}, "sites": [["U", "4b", 0, 0.5, 0.25], ["U", "8h", 0.226, 0.726, 0], ["Si", "4a", 0, 0, 0.25]]}}, "values": {"volume_Å3_per_atom": 19.07, "density_g_per_cm3": 16.16, "formation_energy_eV_per_atom": -0.267, "cohesive_energy_eV_per_atom": 5.59, "band_gap_eV": 0.0, "magnetic_order": "ferromagnetic", "net_spin_moment_μB_per_formula_unit": 1.74, "largest_atomic_spin_moment_μB": 0.6}, "measured": ["Measured at an unlisted temperature: a = 6.033 Å and c = 8.690 Å (Kimmel and Nadiv, Acta Crystallographica B 31, 1351, 1975; COD 2106537). The relaxed volume is 3.5% smaller. In the measured cell, the relaxed fractional coordinates put every atom within 0.05 Å of its measured place."], "notes_on_the_results": {"notes": ["Relaxed U₃Si: space group I4/mcm, 8 atoms in the primitive cell, 19.07 Å³ per atom, 16.16 g/cm³", "Neighbours: U1 has 8 U (4 at 2.83 and 4 at 3.19 Å) and 4 Si at 2.99 Å [cuboctahedron]. U2 has 8 U (2 at 2.83, 4 at 3.01 and 2 at 3.19 Å) and 4 Si at 3.01 Å [cuboctahedron]. Si has 12 U (4 at 2.99 and 8 at 3.01 Å) [cuboctahedron].", "Formation energy: −0.267 eV per atom, from α-U (space group Cmcm) and Si (space group Fd-3m).", "Cohesive energy: 5.59 eV per atom, from free atoms. The elements' own are U 5.54, Si 4.67. These all leave out spin–orbit coupling, which usually lowers a free atom's energy more than a bound one's, and so would probably lower the crystal's cohesive energy. U's measured enthalpy of sublimation is 5.5 eV (the OECD NEA's Chemical Thermodynamics). The method's error in an element's own can carry over to a compound's.", "Magnetism: undecided, since the lowest states are too close to rank with confidence. One has opposed spins and no net moment, and the results here are for another, which is ferromagnetic, with a net moment of 1.74 μB per formula unit (μ₀M = 0.266 T). The moments within atomic spheres, whose radii are about 0.4 of each atom's shortest bond and so grow with it, are U1 0.29, U2 0.60 μB.", "This is the lowest state found from 17 collinear starts. On the structure relaxed from parallel spins, rougher runs with fewer k-points give the states these energies in meV per magnetic atom, by the share of pairs that are opposed: parallel, 0; none of U2–U2 at 3.01 Å and all at 4.30 Å (0.7 μB on only 2/3 of the U), +6.4; half of U2–U2 at 3.01 Å and all at 4.30 Å (0.7 μB on only 2/3 of the U), +8.3. With each relaxed and with the full k-points, the best other state lies 4.8 meV per magnetic atom higher. The list leaves out further states, from +10.3 up. The atoms that count as magnetic here are 2/3 of the U.", "Band gap (r²SCAN): none, so it is a metal. The density of states at the Fermi level, averaged over about 0.1 eV, is 1.50 per eV per atom. Its spin polarisation is 37%, in favour of the majority spin. Spin–orbit coupling, which is left out, splits the 5f bands of uranium, and DFT can miss strong correlation in them, so the real states at the Fermi level may be quite different."]}, "run_times": {"this_calculation": ["VASP, r²SCAN single point, 14 runs (light settings): from 2.2 min (8 atoms, 3×3×3 k-mesh, spin-polarised) to 2.5 h (16 atoms, 100 k-points, spin-polarised) on 4 vCPUs (AMD EPYC), summing to 6.2 h.", "VASP, r²SCAN single point, 8 runs (spin-polarised): from 5.3 min (8 atoms, 432 k-points) to 70 min (16 atoms, 108 k-points, light settings) on 16 vCPUs, summing to 2.9 h.", "The learned potential PET-OMat, finite-difference Hessian to precondition DFT's relaxation, 5 runs: from 8 s (16 atoms) to 14 s (8 atoms) on 4 vCPUs, summing to 54 s.", "VASP, r²SCAN relaxation, 4 runs (spin-polarised): from 6.8 min (8 atoms, 7×7×7 k-mesh, 2 steps) to 3.6 h (16 atoms, 72 k-points, 14 steps) on 16 vCPUs, summing to 5.4 h.", "VASP, r²SCAN relaxation (16 atoms, 216 k-points, spin-polarised, 2 steps): 36 min on 32 vCPUs (AMD EPYC).", "VASP, r²SCAN single point with band energies (8 atoms, 432 k-points, bands at 94 k-points, spin-polarised): 10 min on 16 vCPUs (AMD EPYC).", "Together these used 179 vCPU-hours."]}}